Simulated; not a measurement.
{"formula": "In6IrO12", "space_group": "R-3", "property": "electric field gradients and quadrupole couplings", "method": {"name": "r²SCAN", "program": "dft", "known_error": "These runs use the DFT code's usual PAW data, as the ground state did."}, "notes": ["The gradients are for atoms at rest. Vzz is the tensor's principal value of largest size. A coupling is the size of eQVzz/h, for the isotope's tabulated quadrupole moment Q (Stone, IAEA, INDC(NDS)-0833, 2021). A site's number counts its element's sites in the structure's order.", "Spin–orbit coupling is left out, which can move the gradients at and beside In and Ir. In our tests it moved some heavy elements' by next to nothing, and Bi's in Bi₂Se₃ by over half.", "The gradients are those of the magnetic state, whose order, uneven filling of the orbitals or slight distortion can give a site a gradient or an asymmetry that the structure's symmetry forbids. Where it makes a site's atoms differ, the largest is given. An NQR line leaves out the hyperfine field of that order, which would split it.", "The gradient at Ir depends on how its open d shell is filled, which spin–orbit coupling, left out here, can change. In our tests on four salts of Fe with nearly degenerate d orbitals, the splittings were mostly 1.6 to 3 times too large.", "The remaining notes are on the crystal's structure and ground state.", "With spin–orbit coupling a gap in r²SCAN is usually too narrow, so it needn't be nearer the real one than the gap without.", "The magnetic orders were compared without spin–orbit coupling, which is strong on Ir, and can change which is lowest.", "r²SCAN can choose the wrong magnetic order, or give one to a crystal that really has none."], "caution": "The crystal's structure or ground state is in some doubt; see the notes after the results.", "structure": {"cell": {"a": 9.476, "c": 8.977}, "sites": [["In", "18f", 0.0367, 0.2514, 0.6458], ["Ir", "3a", 0, 0, 0], ["O", "18f", 0.0224, 0.2201, 0.3956], ["O", "18f", 0.0252, 0.1834, 0.8849]], "relaxed_in": "r²SCAN", "starting_structure": "a calculated one from the Alexandria database"}, "values": {"sites": {"In": {"Vzz_1e21_V_per_m2": -15.3, "asymmetry": 0.44, "isotope": "115In", "quadrupole_coupling_size_MHz": 285, "highest_NQR_line_MHz": 46.8}, "Ir": {"Vzz_1e21_V_per_m2": 5.45, "asymmetry": 0.03, "Vzz_axis": "along c", "isotope": "191Ir", "quadrupole_coupling_size_MHz": 107, "highest_NQR_line_MHz": 53.7}, "O1": {"Vzz_1e21_V_per_m2": -2.68, "asymmetry": 0.45, "isotope": "17O", "quadrupole_coupling_size_MHz": 1.66, "highest_NQR_line_MHz": 0.48}, "O2": {"Vzz_1e21_V_per_m2": 7.3, "asymmetry": 0.43, "isotope": "17O", "quadrupole_coupling_size_MHz": 4.52, "highest_NQR_line_MHz": 1.31}}}, "ground_state": {"method": "r²SCAN", "program": "dft", "energy_above_hull_meV_per_atom": 22, "magnetic_order": "antiferromagnetic"}, "notes_on_the_results": {"notes": ["By Löwdin's projections in the DFT code, Ir's d orbitals hold 6.51 electrons, and dxy + dx²−y² − (dxz + dyz)/2 − dz² is −0.07, with z along the axis of Vzz. These counts move charge from anions to cations, so they compare only between sites with like neighbours, and to about 0.03 electron. A positive imbalance makes Vzz more positive, but uneven p orbitals, which aren't counted, often outweigh it.", "The gradient at Ir is less sure than the known error says.", "The remaining notes are on the crystal's structure and ground state.", "The ground state's band edges weren't searched for again with spin–orbit coupling, so its gap with that may be too wide.", "Without a U, the gap in r²SCAN of a compound with moments on an open d shell can be several times too narrow."]}, "run_times": {"this_property": ["r²SCAN single point with electric field gradients (38 atoms, 80 k-points, spin-polarised): 48 s on 16 vCPUs (Intel Xeon).", "r²SCAN single point (38 atoms, 80 k-points, spin-polarised): 54 s on 16 vCPUs (AMD EPYC).", "Together these used 27 vCPU-minutes."]}}